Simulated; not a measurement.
{"formula": "GeVO4", "space_group": "I4_1md", "property": "dielectric response", "method": {"name": "r²SCAN+U (U = 1 eV on V) finite displacements for the vibrations and the Born charges, by forces and Berry phases, and HSE06 perturbation theory for the electronic permittivity, at 0 K, in its magnetic order and averaged over that order's domains", "program": "dft", "known_error": "In our tests of this method on magnetic insulators in which HSE06 gave a value, most of them with a U, the electronic permittivity was typically 5% from the measured one (12 crystals, whose mean errors reached 10%), and the static one typically 7% (15, many measured at room temperature, whose mean errors reached 21%)."}, "notes": ["The indices and the reflectance, at normal incidence, hold well below the gap and above the vibrations, and the polarisability is by Clausius and Mossotti's relation. A single permittivity is a mean over directions, and the single index and the reflectance follow from the mean electronic permittivity. The principal indices are listed lowest first, and the birefringence is their spread.", "Tensors have x along a and y in the plane of a and b, and a Born tensor is that of the atom at its site's listed position, with a row for each direction of the field. An element's sites are numbered in the structure's order.", "The listed frequencies are harmonic, at Γ and transverse, with each degenerate set given once. Stability away from Γ wasn't calculated.", "The static permittivity is for a cell that keeps its shape, so it leaves out any part from a piezoelectric strain.", "The remaining notes are on the crystal's structure and ground state.", "r²SCAN+U can choose the wrong magnetic order, or give one to a crystal that really has none.", "A U can give moments to a compound with one d electron that really has none, as it does the metal SrVO₃, and VO₂, whose ions really pair."], "caution": "Some of these results are doubtful; see the notes after them.", "structure": {"cell": {"a": 6.237, "c": 5.897}, "sites": [["Ge", "4a", 0, 0, 0], ["V", "4a", 0, 0, 0.4977], ["O", "8b", 0, 0.1944, 0.2452], ["O", "8b", 0, 0.1993, 0.7611]], "relaxed_in": "r²SCAN+U (U = 1 eV on V)", "starting_structure": "a calculated one from the Alexandria database"}, "values": {"static_permittivity": 36.4, "electronic_permittivity": 5.57, "ionic_permittivity": 30.9, "refractive_index": 2.36, "principal_refractive_indices": [2.347, 2.347, 2.388], "birefringence": 0.042, "reflectance_below_the_gap": 0.164, "electronic_polarisability_Å3_per_formula_unit": 8.27, "static_permittivity_tensor": [[42.5, 0, 0], [0, 42.5, 0], [0, 0, 24.4]], "electronic_permittivity_tensor": [[5.51, 0, 0], [0, 5.51, 0], [0, 0, 5.7]], "born_charges_e": [{"site": "Ge", "mean": 4.77, "tensor": [[5.19, 0, 0], [0, 3.95, 0], [0, 0, 5.18]]}, {"site": "V", "mean": 5.94, "tensor": [[7.5, 0, 0], [0, 4.78, 0], [0, 0, 5.53]]}, {"site": "O1", "mean": -2.31, "tensor": [[-1.45, 0, 0], [0, -2.87, 0.6], [0, 0.59, -2.62]]}, {"site": "O2", "mean": -3.04, "tensor": [[-1.48, 0, 0], [0, -4.91, -0.3], [0, -0.4, -2.74]]}], "infrared_active_frequencies_cm-1": [185, 236, 268, 304, 321, 396, 423, 489, 504, 524, 605, 618, 619, 777], "permittivity_that_each_adds": [0.49, 20.3, 0.11, 1.64, 5.12, 0.18, 0.26, 0.89, 0.02, 0.84, 0.06, 0.02, 0.93, 0.0], "other_optical_frequencies_cm-1": [172, 187, 325, 331, 427, 474, 522, 565, 753, 835], "highest_polar_longitudinal_frequency_cm-1": 844}, "ground_state": {"method": "r²SCAN+U", "program": "dft", "energy_above_hull_meV_per_atom": 0, "magnetic_order": "antiferromagnetic"}, "notes_on_the_results": {"notes": ["Perturbation theory here doesn't take r²SCAN with spin, so the electronic permittivity is HSE06's, on the same structure. The field's k-mesh was a little too coarse. So HSE06's response is corrected by half of the change that PBEsol+U shows from that mesh to a converged one, since HSE06's electronic permittivity changed by about that share in our tests. Uncorrected, the mean electronic permittivity is 5.49.", "Of the 30.9 that the ions add to the mean permittivity, 20.3 comes from the vibration at 236 cm⁻¹ (kinetic energy 60% O and 33% V) and 5.12 from that at 321 cm⁻¹ (75% O and 22% V). The lowest vibration that adds 0.1 or more is at 185 cm⁻¹ (40% Ge, 30% O and 30% V), and adds 0.49. The polar vibrations' mean frequency, weighted by what each adds and taken over inverse squares, is 259 cm⁻¹.", "The lowest optical vibration's kinetic energy is 100% O, and the highest one's 100% O.", "Where the gap without exact exchange is narrow or closed, as it is here, HSE06's electronic permittivity can be far off.", "For comparison, the crystal was relaxed again and calculated wholly in PBEsol, with a U of 2.4 eV on V. Its volume there is 0.5% larger. That gives a mean electronic permittivity of 6.91 and a static one of 38.1, with the lowest vibration at 160 cm⁻¹. That relaxation, and any run in PBEsol with phonons or Berry phases, count in this record's times, but not in its values."]}, "run_times": {"this_property": ["r²SCAN+U finite-difference Γ-point phonons with their ground state (24 atoms, 75 k-points, spin-polarised): 41 min on 16 vCPUs (AMD EPYC).", "r²SCAN+U single point with Berry-phase polarisation, 45 runs (24 atoms, 144 k-points, spin-polarised): 92 s to 3.6 min each on 16 vCPUs (AMD EPYC), summing to 1.9 h.", "HSE06 single point (24 atoms, 18 k-points, spin-polarised): 3.4 min on 16 vCPUs (AMD EPYC).", "HSE06 DFPT permittivity and Born charges with their ground state (24 atoms, 18 k-points, spin-polarised): 40 min on 16 vCPUs (AMD EPYC).", "PBEsol+U single point, 6 runs (24 atoms, spin-polarised): from 15 s (30 k-points, light settings) to 24 s (48 k-points) on 4 vCPUs (AMD EPYC), summing to 1.9 min.", "PBEsol+U single point, 2 runs (24 atoms, 192 k-points, spin-polarised): 21 to 28 s each on 16 vCPUs (AMD EPYC).", "PBEsol+U search for the lowest filling of the orbitals, 3 runs (24 atoms, 16 k-points, spin-polarised, light settings): 9 to 27 s each on 4 vCPUs (AMD EPYC), summing to 49 s.", "PBEsol+U single point with band energies, 4 runs (24 atoms, 192 k-points, spin-polarised): from 25 s (bands at 41 k-points) to 49 s (bands at 87 k-points) on 16 vCPUs (AMD EPYC), summing to 2.5 min.", "PBEsol+U DFPT permittivity and Born charges with their ground state, 2 runs (24 atoms, spin-polarised): 77 s (18 k-points) and 7.8 min (96 k-points, 384-point k-mesh for the field's response in a reduced basis) on 16 vCPUs (AMD EPYC).", "PBEsol+U relaxation (24 atoms, 48 k-points, spin-polarised, 6 steps): 23 s on 16 vCPUs (AMD EPYC).", "PBEsol+U DFPT Γ-point phonons, permittivity and Born charges with their ground state (24 atoms, 96 k-points, 384-point k-mesh for the field's response in a reduced basis, spin-polarised): 75 min on 16 vCPUs (AMD EPYC).", "Together these used 77 vCPU-hours."]}}